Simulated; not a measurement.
{"formula": "Y2Co", "space_group": "Pnma", "property": "orbital make-up of the electronic states", "method": {"name": "r²SCAN, with Löwdin's projections of the states", "program": "our DFT code", "known_error": "In our tests on 61 crystals, our DFT code and VASP agreed within 0.05 eV on a centre and 1 point on a share nine times in ten, but another choice of orbitals often changes a share by 10 to 60% of itself, and typically moves a centre by 0.1 eV, or by 0.3 for an early metal's d and 0.7 for a metal's p."}, "notes": ["Our DFT code projects the states on free atoms' orbitals, made orthogonal by Löwdin's method, and our own script averages over energy, so counts and shares are approximate.", "A shell's centre is the mean energy of the middle 80% of its filled states, over all its element's atoms, and its marks are the means around their 10% and 90% points. Its count includes its share of the bonds, so a formally empty shell has one too.", "Energies are from the Fermi level, and states are counted down to −12 eV, or −17 for Y 4d. A shell may have gaps between its marks, so its centre is a mean and needn't be a level. Weight in a distant band can pull a mark far out, and the centre too.", "Densities of states are of both spins, and are converged to about 5%, except beside narrow peaks and in dips. Those at the Fermi level are averaged over about 0.1 eV, so beside a steep edge they take in its tail.", "The rest of the states lies in shells that aren't named, such as most elements' outer s, or in no orbital, as between the atoms. Most metals' empty p shells aren't projected on, so their neighbours' counts and shares take in part of that weight.", "The d shell of Y is wide enough to take in part of the neighbours' states, so its weight in the filled states and at the Fermi level can be too high.", "The remaining notes are on the crystal's structure and ground state.", "r²SCAN puts the magnetic metals Cr, Fe and Co too low in energy beside many of their compounds, so one that has been made can seem unstable, most of all where that element is among its competing phases.", "r²SCAN can give a metal moments that are too large, or that the real one lacks, and can choose the wrong order."], "values": {"filled_shells": {"Y 4d": {"electrons_per_atom": 2.2, "centre_eV": -1.36, "lower_mark_eV": -2.7, "upper_mark_eV": -0.2}, "Co 3d": {"electrons_per_atom": 7.9, "centre_eV": -1.45, "lower_mark_eV": -2.2, "upper_mark_eV": -0.6}}, "states_at_the_fermi_level_per_eV_per_atom": 1.07, "mean_states_per_eV_per_atom_in_ranges_from_the_fermi_level": {"−1.5 to 0 eV": 1.57, "−0.3 to 0 eV": 1.06, "0 to 0.3 eV": 0.91, "0 to 1.5 eV": 0.7}, "shares_at_the_fermi_level_percent": {"Y 4d": 59, "Co 3d": 24, "the rest": 17}, "states_at_the_fermi_level_per_eV_per_atom_of_its_element": {"Y 4d": 0.95, "Co 3d": 0.76}}, "structure": {"cell": {"a": 6.903, "b": 4.791, "c": 8.491}, "sites": [["Y", "4c", 0.0135, 0.25, 0.1643], ["Y", "4c", 0.1404, 0.25, 0.5873], ["Co", "4c", 0.239, 0.25, 0.9158]], "relaxed_in": "r²SCAN", "starting_structure": "a calculated one from the Alexandria database"}, "ground_state": {"method": "r²SCAN", "program": "our DFT code", "energy_above_hull_meV_per_atom": 118, "magnetic_order": "antiferromagnetic"}, "notes_on_the_results": {"notes": ["Within 1.5 eV of the Fermi level the density of states, per eV and atom and averaged over about 0.1 eV, is highest (2.81) at −0.90 eV. It stays above half of that from −2.38 to −0.63 eV, which reaches beyond those 1.5 eV. Within 1.5 eV of the Fermi level it is lowest (0.27) at +1.30 eV.", "The remaining notes are on the crystal's structure and ground state.", "Another structure of this formula, one from Alexandria in space group C2/m, lies 93 meV per atom below the crystal."]}, "run_times": {"this_property": ["Our DFT code, r²SCAN single point with density of states (12 atoms, 200 k-points, 1,120-point k-mesh for the density of states, spin-polarised): 4.6 min on 16 vCPUs (Intel Xeon)."]}}